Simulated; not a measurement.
{"series": "O K edges: oxygen vacancies in amorphous In–Ga–Zn oxide (In:Ga:Zn = 1:3:2)", "what_changes": "the site", "about": "These values are gathered from the members' own records, and the series may have further members that aren't given here. A pair of members is compared in the methods that have both. The methods disagree on it if two put it in opposite orders, each by more than any stated margin, and it's otherwise too close to tell if one is within that margin. Signs are counted likewise. A percentage is null where the mean size is within the margin. Agreement between methods doesn't show that they're right.", "quantities": [{"quantity": "the edge of the most changed O within 4 Å at charge 0, in eV", "methods_and_checks": ["Plane-wave PAW DFT in VASP 6.6.1, with the potentials In_d, Ga_d_GW, Zn, O and H, at 450 eV, in a periodic amorphous cell of about 72 metal atoms, made self-consistent at the one k-point (¼, ¼, ¼). Each run begins with a rough one in PBEsol, which in a charged cell gives a BRMIX warning, as it starts from neutral atoms. Every run is a single point at a structure that r²SCAN relaxed in our DFT code, in a cell that a learned potential had quenched. A defect's structure is a minimum from a search about one site. It needn't be the lowest there, nor its charge the stable one. The cell has one defect for about 100 O, and a uniform background cancels any charge. Its O are matched to the perfect film's by the least movement, which also names any vacant site, and a distance from the defect is from the nearest of that site and its H. The O K edge is the absorption of X-rays by one O's 1s electron, in the dipole approximation, as the mean of three polarisations. The cell is made self-consistent, without spin, with a whole 1s electron or half of one taken from that O and from the cell, in the meta-GGA r²SCAN or LAK. With that density held, the empty levels are found at four special k-points. A line's energy is its level, plus the cost in total energy of the whole hole in the same functional, plus one constant for each method, which puts crystalline ZnO's highest peak at 537.6 eV, the median of seven published spectra, which span 1.1 eV. Lines are Gaussians, 1 eV wide at half height, and there are no vibrations or excitations of a second electron. Everything is for 528 to 548 eV. The edge is where the cross-section first reaches 0.25 Mb, the mean energy is weighted by it, and a peak is a maximum that stands out by 3% of the highest. An initial-state shift is the depth of r²SCAN's 1s level with no hole, less the mean in the perfect cell. For that, the levels of the half of the atoms that lie furthest from the defect are aligned with the perfect cell's. The O is the hydroxyl's, or at a vacancy the one within 4 Å whose level the vacancy changes most, up or down. It's compared with the O at the same site of the perfect film. A film's spectrum would be the mean over all its O. In, Ga and Zn count as bonded to O within 2.65, 2.35 and 2.5 Å, and to H within 2.45, 2.2 and 2.25, and H to O within 1.3. At three sites in r²SCAN with a whole hole, a 3×3×3 mesh in place of the four k-points changed the cross-section by 1% on average, and moved the edge and peaks by at most 0.1 eV, though a faint peak can come or go. No larger cell was tried, and no second code has repeated a spectrum. Six measured peaks of crystalline β-Ga₂O₃, In₂O₃ and Mg(OH)₂ were compared with our nearest ones. On the scale that we had fixed beforehand, from the highest peaks of ZnO and MgO, r²SCAN's with a whole hole were 1.0 eV off on average, or 30% of the peaks' spacing, which misses our bar of 15%. That matched different peaks of MgO, so after seeing the spectra we set the scale here on ZnO alone. On it the miss is 0.5 eV (15%) with a whole hole in either functional, which is no fresh test. Half a hole does as well on the oxides, but gives no separate first peak in the hydroxide. The heights weren't checked, and we found no measured spectrum of a film like these or of a defect."], "members": [{"r²SCAN, whole hole": 532.98, "r²SCAN, half a hole": 533.04, "LAK, whole hole": 532.9}, {"member": "cell 1, site 116, O 132 (InGa2)", "r²SCAN, whole hole": 532.35, "r²SCAN, half a hole": 532.32, "LAK, whole hole": 532.29}, {"member": "cell 1, site 145, O 130 (GaZn2)", "note": "Its form lies over another that a wider search found at its site.", "r²SCAN, whole hole": 532.34, "r²SCAN, half a hole": 532.31, "LAK, whole hole": 532.24}, {"member": "cell 1, site 87, O 117 (Ga2Zn)", "r²SCAN, whole hole": 532.61, "r²SCAN, half a hole": 532.7, "LAK, whole hole": 532.54}, {"r²SCAN, whole hole": 531.76, "r²SCAN, half a hole": 531.62, "LAK, whole hole": 531.64}, {"member": "cell 2, site 142, O 98 (InGa2Zn)", "r²SCAN, whole hole": 532.52, "r²SCAN, half a hole": 532.34, "LAK, whole hole": 532.47}, {"member": "cell 2, site 167, O 86 (Ga2Zn)", "r²SCAN, whole hole": 532.64, "r²SCAN, half a hole": 532.7, "LAK, whole hole": 532.58}, {"member": "cell 2, site 85, O 122 (Ga2Zn2)", "r²SCAN, whole hole": 532.86, "r²SCAN, half a hole": 532.8, "LAK, whole hole": 532.8}, {"member": "cell 3, site 119, O 107 (InGa2)", "r²SCAN, whole hole": 531.99, "r²SCAN, half a hole": 531.81, "LAK, whole hole": 531.95}, {"r²SCAN, whole hole": 532.49, "r²SCAN, half a hole": 532.21, "LAK, whole hole": 532.45}, {"member": "cell 3, site 156, O 148 (InGa3)", "r²SCAN, whole hole": 532.6, "r²SCAN, half a hole": 532.56, "LAK, whole hole": 532.54}, {"member": "cell 3, site 72, O 131 (GaZn3)", "r²SCAN, whole hole": 532.39, "r²SCAN, half a hole": 532.41, "LAK, whole hole": 532.28}, {"member": "cell 4, site 126, O 76 (GaZn3)", "r²SCAN, whole hole": 532.19, "r²SCAN, half a hole": 532.06, "LAK, whole hole": 532.11}, {"member": "cell 4, site 130, O 110 (InGa2)", "r²SCAN, whole hole": 531.5, "r²SCAN, half a hole": 531.37, "LAK, whole hole": 531.41}, {"member": "cell 4, site 145, O 122 (InGa2Zn)", "r²SCAN, whole hole": 531.83, "r²SCAN, half a hole": 531.48, "LAK, whole hole": 531.75}, {"member": "cell 4, site 157, O 153 (Ga2Zn)", "r²SCAN, whole hole": 532.61, "r²SCAN, half a hole": 532.67, "LAK, whole hole": 532.43}, {"member": "cell 5, site 123, O 74 (Ga2Zn)", "r²SCAN, whole hole": 531.71, "r²SCAN, half a hole": 531.6, "LAK, whole hole": 531.55}, {"member": "cell 5, site 165, O 142 (Ga3)", "r²SCAN, whole hole": 532.46, "r²SCAN, half a hole": 532.4, "LAK, whole hole": 532.4}, {"member": "cell 5, site 78, O 145 (InGaZn)", "r²SCAN, whole hole": 532.09, "r²SCAN, half a hole": 531.98, "LAK, whole hole": 532.05}, {"r²SCAN, whole hole": 532.31, "r²SCAN, half a hole": 532.16, "LAK, whole hole": 532.22}, {"member": "cell 6, site 100, O 78 (Ga2Zn)", "r²SCAN, whole hole": 532.56, "r²SCAN, half a hole": 532.63, "LAK, whole hole": 532.45}, {"r²SCAN, whole hole": 532.13, "r²SCAN, half a hole": 532.01, "LAK, whole hole": 532.03}, {"member": "cell 6, site 134, O 75 (InGa2Zn)", "r²SCAN, whole hole": 532.12, "r²SCAN, half a hole": 531.92, "LAK, whole hole": 532.04}, {"member": "cell 6, site 142, O 121 (Ga2Zn)", "r²SCAN, whole hole": 531.64, "r²SCAN, half a hole": 531.34, "LAK, whole hole": 531.63}, {"member": "cell 7, site 104, O 161 (InGaZn)", "r²SCAN, whole hole": 532.01, "r²SCAN, half a hole": 531.94, "LAK, whole hole": 531.9}, {"member": "cell 7, site 116, O 101 (GaZn3)", "r²SCAN, whole hole": 532.14, "r²SCAN, half a hole": 532.05, "LAK, whole hole": 532.07}, {"member": "cell 7, site 155, O 94 (InGaZn2)", "r²SCAN, whole hole": 532.39, "r²SCAN, half a hole": 532.23, "LAK, whole hole": 532.28}, {"member": "cell 7, site 80, O 123 (GaZn2)", "r²SCAN, whole hole": 532.67, "r²SCAN, half a hole": 532.64, "LAK, whole hole": 532.53}, {"member": "cell 8, site 108, O 151 (Ga2Zn)", "note": "Its form leaves a lasting rearrangement of the film.", "r²SCAN, whole hole": 532.8, "r²SCAN, half a hole": 532.98, "LAK, whole hole": 532.7}, {"r²SCAN, whole hole": 531.85, "r²SCAN, half a hole": 531.76}, {"member": "cell 8, site 146, O 136 (InGaZn)", "note": "Its form leaves a lasting rearrangement of the film.", "r²SCAN, whole hole": 531.94, "r²SCAN, half a hole": 531.99, "LAK, whole hole": 531.8}, {"member": "cell 8, site 94, O 83 (InGa3)", "r²SCAN, whole hole": 532.19, "r²SCAN, half a hole": 531.94, "LAK, whole hole": 532.11}]}, {"quantity": "the mean energy of the most changed O within 4 Å at charge 0, in eV", "methods_and_checks": ["Plane-wave PAW DFT in VASP 6.6.1, with the potentials In_d, Ga_d_GW, Zn, O and H, at 450 eV, in a periodic amorphous cell of about 72 metal atoms, made self-consistent at the one k-point (¼, ¼, ¼). Each run begins with a rough one in PBEsol, which in a charged cell gives a BRMIX warning, as it starts from neutral atoms. Every run is a single point at a structure that r²SCAN relaxed in our DFT code, in a cell that a learned potential had quenched. A defect's structure is a minimum from a search about one site. It needn't be the lowest there, nor its charge the stable one. The cell has one defect for about 100 O, and a uniform background cancels any charge. Its O are matched to the perfect film's by the least movement, which also names any vacant site, and a distance from the defect is from the nearest of that site and its H. The O K edge is the absorption of X-rays by one O's 1s electron, in the dipole approximation, as the mean of three polarisations. The cell is made self-consistent, without spin, with a whole 1s electron or half of one taken from that O and from the cell, in the meta-GGA r²SCAN or LAK. With that density held, the empty levels are found at four special k-points. A line's energy is its level, plus the cost in total energy of the whole hole in the same functional, plus one constant for each method, which puts crystalline ZnO's highest peak at 537.6 eV, the median of seven published spectra, which span 1.1 eV. Lines are Gaussians, 1 eV wide at half height, and there are no vibrations or excitations of a second electron. Everything is for 528 to 548 eV. The edge is where the cross-section first reaches 0.25 Mb, the mean energy is weighted by it, and a peak is a maximum that stands out by 3% of the highest. An initial-state shift is the depth of r²SCAN's 1s level with no hole, less the mean in the perfect cell. For that, the levels of the half of the atoms that lie furthest from the defect are aligned with the perfect cell's. The O is the hydroxyl's, or at a vacancy the one within 4 Å whose level the vacancy changes most, up or down. It's compared with the O at the same site of the perfect film. A film's spectrum would be the mean over all its O. In, Ga and Zn count as bonded to O within 2.65, 2.35 and 2.5 Å, and to H within 2.45, 2.2 and 2.25, and H to O within 1.3. At three sites in r²SCAN with a whole hole, a 3×3×3 mesh in place of the four k-points changed the cross-section by 1% on average, and moved the edge and peaks by at most 0.1 eV, though a faint peak can come or go. No larger cell was tried, and no second code has repeated a spectrum. Six measured peaks of crystalline β-Ga₂O₃, In₂O₃ and Mg(OH)₂ were compared with our nearest ones. On the scale that we had fixed beforehand, from the highest peaks of ZnO and MgO, r²SCAN's with a whole hole were 1.0 eV off on average, or 30% of the peaks' spacing, which misses our bar of 15%. That matched different peaks of MgO, so after seeing the spectra we set the scale here on ZnO alone. On it the miss is 0.5 eV (15%) with a whole hole in either functional, which is no fresh test. Half a hole does as well on the oxides, but gives no separate first peak in the hydroxide. The heights weren't checked, and we found no measured spectrum of a film like these or of a defect."], "members": [{"r²SCAN, whole hole": 538.73, "r²SCAN, half a hole": 539.19}, {"member": "cell 1, site 116, O 132 (InGa2)", "r²SCAN, whole hole": 538.27, "r²SCAN, half a hole": 538.56, "LAK, whole hole": 538.25}, {"member": "cell 1, site 145, O 130 (GaZn2)", "note": "Its form lies over another that a wider search found at its site.", "r²SCAN, whole hole": 538.76, "r²SCAN, half a hole": 539.11, "LAK, whole hole": 538.69}, {"member": "cell 1, site 87, O 117 (Ga2Zn)", "r²SCAN, whole hole": 538.93, "r²SCAN, half a hole": 539.28, "LAK, whole hole": 538.89}, {"r²SCAN, whole hole": 538.77, "r²SCAN, half a hole": 539.07, "LAK, whole hole": 538.73}, {"member": "cell 2, site 142, O 98 (InGa2Zn)", "r²SCAN, whole hole": 538.75, "r²SCAN, half a hole": 539.11, "LAK, whole hole": 538.75}, {"member": "cell 2, site 167, O 86 (Ga2Zn)", "r²SCAN, whole hole": 538.67, "r²SCAN, half a hole": 539.12, "LAK, whole hole": 538.62}, {"member": "cell 2, site 85, O 122 (Ga2Zn2)", "r²SCAN, whole hole": 538.46, "r²SCAN, half a hole": 538.78, "LAK, whole hole": 538.41}, {"member": "cell 3, site 119, O 107 (InGa2)", "r²SCAN, half a hole": 538.94, "LAK, whole hole": 538.67}, {"r²SCAN, half a hole": 538.99, "LAK, whole hole": 538.62}, {"member": "cell 3, site 156, O 148 (InGa3)", "r²SCAN, whole hole": 538.46, "r²SCAN, half a hole": 538.7, "LAK, whole hole": 538.43}, {"member": "cell 3, site 72, O 131 (GaZn3)", "r²SCAN, whole hole": 538.56, "r²SCAN, half a hole": 538.81, "LAK, whole hole": 538.5}, {"member": "cell 4, site 126, O 76 (GaZn3)", "r²SCAN, whole hole": 538.96, "r²SCAN, half a hole": 539.28, "LAK, whole hole": 538.92}, {"member": "cell 4, site 130, O 110 (InGa2)", "r²SCAN, whole hole": 538.66, "r²SCAN, half a hole": 538.93, "LAK, whole hole": 538.61}, {"member": "cell 4, site 145, O 122 (InGa2Zn)", "r²SCAN, whole hole": 538.55, "r²SCAN, half a hole": 538.74, "LAK, whole hole": 538.5}, {"member": "cell 4, site 157, O 153 (Ga2Zn)", "r²SCAN, whole hole": 538.89, "r²SCAN, half a hole": 539.28, "LAK, whole hole": 538.81}, {"member": "cell 5, site 123, O 74 (Ga2Zn)", "r²SCAN, whole hole": 539.21, "r²SCAN, half a hole": 539.47, "LAK, whole hole": 539.14}, {"member": "cell 5, site 165, O 142 (Ga3)", "r²SCAN, whole hole": 538.77, "r²SCAN, half a hole": 539.18, "LAK, whole hole": 538.73}, {"member": "cell 5, site 78, O 145 (InGaZn)", "r²SCAN, whole hole": 538.53, "r²SCAN, half a hole": 538.81, "LAK, whole hole": 538.51}, {"r²SCAN, half a hole": 538.95}, {"member": "cell 6, site 100, O 78 (Ga2Zn)", "r²SCAN, whole hole": 538.71, "r²SCAN, half a hole": 539.09, "LAK, whole hole": 538.65}, {"r²SCAN, half a hole": 538.85, "LAK, whole hole": 538.56}, {"member": "cell 6, site 134, O 75 (InGa2Zn)", "r²SCAN, whole hole": 538.33, "r²SCAN, half a hole": 538.61, "LAK, whole hole": 538.29}, {"member": "cell 6, site 142, O 121 (Ga2Zn)", "r²SCAN, whole hole": 538.47, "r²SCAN, half a hole": 538.77, "LAK, whole hole": 538.45}, {"member": "cell 7, site 104, O 161 (InGaZn)", "r²SCAN, whole hole": 538.42, "r²SCAN, half a hole": 538.8, "LAK, whole hole": 538.33}, {"member": "cell 7, site 116, O 101 (GaZn3)", "r²SCAN, whole hole": 538.77, "r²SCAN, half a hole": 539.0, "LAK, whole hole": 538.75}, {"member": "cell 7, site 155, O 94 (InGaZn2)", "r²SCAN, whole hole": 538.74, "r²SCAN, half a hole": 539.1, "LAK, whole hole": 538.7}, {"member": "cell 7, site 80, O 123 (GaZn2)", "r²SCAN, whole hole": 538.82, "r²SCAN, half a hole": 539.15, "LAK, whole hole": 538.73}, {"member": "cell 8, site 108, O 151 (Ga2Zn)", "note": "Its form leaves a lasting rearrangement of the film.", "r²SCAN, whole hole": 538.62, "r²SCAN, half a hole": 539.08, "LAK, whole hole": 538.57}, {"r²SCAN, whole hole": 538.51, "r²SCAN, half a hole": 538.76, "LAK, whole hole": 538.47}, {"member": "cell 8, site 146, O 136 (InGaZn)", "note": "Its form leaves a lasting rearrangement of the film.", "r²SCAN, whole hole": 538.9, "r²SCAN, half a hole": 539.17, "LAK, whole hole": 538.86}, {"member": "cell 8, site 94, O 83 (InGa3)", "r²SCAN, whole hole": 539.11, "r²SCAN, half a hole": 539.27, "LAK, whole hole": 539.09}]}, {"quantity": "the change from the perfect film in the edge of the most changed O within 4 Å at charge 0, in eV", "methods_and_checks": ["Plane-wave PAW DFT in VASP 6.6.1, with the potentials In_d, Ga_d_GW, Zn, O and H, at 450 eV, in a periodic amorphous cell of about 72 metal atoms, made self-consistent at the one k-point (¼, ¼, ¼). Each run begins with a rough one in PBEsol, which in a charged cell gives a BRMIX warning, as it starts from neutral atoms. Every run is a single point at a structure that r²SCAN relaxed in our DFT code, in a cell that a learned potential had quenched. A defect's structure is a minimum from a search about one site. It needn't be the lowest there, nor its charge the stable one. The cell has one defect for about 100 O, and a uniform background cancels any charge. Its O are matched to the perfect film's by the least movement, which also names any vacant site, and a distance from the defect is from the nearest of that site and its H. The O K edge is the absorption of X-rays by one O's 1s electron, in the dipole approximation, as the mean of three polarisations. The cell is made self-consistent, without spin, with a whole 1s electron or half of one taken from that O and from the cell, in the meta-GGA r²SCAN or LAK. With that density held, the empty levels are found at four special k-points. A line's energy is its level, plus the cost in total energy of the whole hole in the same functional, plus one constant for each method, which puts crystalline ZnO's highest peak at 537.6 eV, the median of seven published spectra, which span 1.1 eV. Lines are Gaussians, 1 eV wide at half height, and there are no vibrations or excitations of a second electron. Everything is for 528 to 548 eV. The edge is where the cross-section first reaches 0.25 Mb, the mean energy is weighted by it, and a peak is a maximum that stands out by 3% of the highest. An initial-state shift is the depth of r²SCAN's 1s level with no hole, less the mean in the perfect cell. For that, the levels of the half of the atoms that lie furthest from the defect are aligned with the perfect cell's. The O is the hydroxyl's, or at a vacancy the one within 4 Å whose level the vacancy changes most, up or down. It's compared with the O at the same site of the perfect film. A film's spectrum would be the mean over all its O. In, Ga and Zn count as bonded to O within 2.65, 2.35 and 2.5 Å, and to H within 2.45, 2.2 and 2.25, and H to O within 1.3. At three sites in r²SCAN with a whole hole, a 3×3×3 mesh in place of the four k-points changed the cross-section by 1% on average, and moved the edge and peaks by at most 0.1 eV, though a faint peak can come or go. No larger cell was tried, and no second code has repeated a spectrum. Six measured peaks of crystalline β-Ga₂O₃, In₂O₃ and Mg(OH)₂ were compared with our nearest ones. On the scale that we had fixed beforehand, from the highest peaks of ZnO and MgO, r²SCAN's with a whole hole were 1.0 eV off on average, or 30% of the peaks' spacing, which misses our bar of 15%. That matched different peaks of MgO, so after seeing the spectra we set the scale here on ZnO alone. On it the miss is 0.5 eV (15%) with a whole hole in either functional, which is no fresh test. Half a hole does as well on the oxides, but gives no separate first peak in the hydroxide. The heights weren't checked, and we found no measured spectrum of a film like these or of a defect."], "members": [{"r²SCAN, whole hole": 0.4, "r²SCAN, half a hole": 0.29, "LAK, whole hole": 0.36}, {"member": "cell 1, site 116, O 132 (InGa2)", "r²SCAN, whole hole": -0.11, "LAK, whole hole": -0.09}, {"member": "cell 1, site 145, O 130 (GaZn2)", "note": "Its form lies over another that a wider search found at its site.", "r²SCAN, whole hole": 0.05, "r²SCAN, half a hole": 0.05, "LAK, whole hole": 0.04}, {"member": "cell 1, site 87, O 117 (Ga2Zn)", "r²SCAN, whole hole": 0.32, "r²SCAN, half a hole": 0.17, "LAK, whole hole": 0.32}, {"r²SCAN, whole hole": -0.3, "LAK, whole hole": -0.36}, {"member": "cell 2, site 142, O 98 (InGa2Zn)", "r²SCAN, half a hole": -0.51, "LAK, whole hole": -0.38}, {"member": "cell 2, site 167, O 86 (Ga2Zn)", "r²SCAN, whole hole": -0.1, "LAK, whole hole": -0.1}, {"member": "cell 2, site 85, O 122 (Ga2Zn2)", "r²SCAN, half a hole": 0.15}, {"member": "cell 3, site 119, O 107 (InGa2)", "r²SCAN, half a hole": -0.57, "LAK, whole hole": -0.38}, {"r²SCAN, whole hole": -0.43, "r²SCAN, half a hole": -0.6}, {"member": "cell 3, site 156, O 148 (InGa3)", "LAK, whole hole": -0.2}, {"member": "cell 3, site 72, O 131 (GaZn3)", "r²SCAN, whole hole": 0.15, "r²SCAN, half a hole": 0.22, "LAK, whole hole": 0.17}, {"member": "cell 4, site 126, O 76 (GaZn3)", "r²SCAN, whole hole": 0.02, "r²SCAN, half a hole": -0.06, "LAK, whole hole": -0.02}, {"member": "cell 4, site 130, O 110 (InGa2)", "r²SCAN, whole hole": -0.71, "r²SCAN, half a hole": -1.05, "LAK, whole hole": -0.72}, {"member": "cell 4, site 145, O 122 (InGa2Zn)", "r²SCAN, whole hole": -0.74, "r²SCAN, half a hole": -1.05, "LAK, whole hole": -0.74}, {"member": "cell 4, site 157, O 153 (Ga2Zn)", "r²SCAN, whole hole": -0.54, "r²SCAN, half a hole": -0.76, "LAK, whole hole": -0.58}, {"member": "cell 5, site 123, O 74 (Ga2Zn)", "r²SCAN, whole hole": -0.49, "r²SCAN, half a hole": -0.56, "LAK, whole hole": -0.57}, {"member": "cell 5, site 165, O 142 (Ga3)", "r²SCAN, whole hole": -0.6, "r²SCAN, half a hole": -0.8, "LAK, whole hole": -0.59}, {"member": "cell 5, site 78, O 145 (InGaZn)", "r²SCAN, whole hole": 0.16, "r²SCAN, half a hole": 0.11}, {"r²SCAN, whole hole": -0.1, "r²SCAN, half a hole": -0.47}, {"member": "cell 6, site 100, O 78 (Ga2Zn)", "r²SCAN, whole hole": -0.06, "r²SCAN, half a hole": -0.37, "LAK, whole hole": -0.05}, {"r²SCAN, whole hole": -0.35, "r²SCAN, half a hole": -0.48, "LAK, whole hole": -0.36}, {"member": "cell 6, site 134, O 75 (InGa2Zn)", "r²SCAN, half a hole": -0.47}, {"member": "cell 6, site 142, O 121 (Ga2Zn)", "r²SCAN, whole hole": -0.69, "r²SCAN, half a hole": -1.1, "LAK, whole hole": -0.68}, {"member": "cell 7, site 104, O 161 (InGaZn)", "r²SCAN, half a hole": -0.05}, {"member": "cell 7, site 116, O 101 (GaZn3)", "r²SCAN, whole hole": 0.16, "LAK, whole hole": 0.19}, {"member": "cell 7, site 155, O 94 (InGaZn2)", "r²SCAN, whole hole": 0.3, "r²SCAN, half a hole": 0.25, "LAK, whole hole": 0.3}, {"member": "cell 7, site 80, O 123 (GaZn2)", "r²SCAN, whole hole": -0.33, "r²SCAN, half a hole": -0.35, "LAK, whole hole": -0.31}, {"member": "cell 8, site 108, O 151 (Ga2Zn)", "note": "Its form leaves a lasting rearrangement of the film.", "r²SCAN, whole hole": -0.1, "r²SCAN, half a hole": 0.09, "LAK, whole hole": -0.1}, {"r²SCAN, half a hole": 0.15, "LAK, whole hole": 0.32}, {"member": "cell 8, site 146, O 136 (InGaZn)", "note": "Its form leaves a lasting rearrangement of the film.", "r²SCAN, whole hole": -0.42, "r²SCAN, half a hole": -0.28}, {"member": "cell 8, site 94, O 83 (InGa3)", "r²SCAN, whole hole": -0.56, "r²SCAN, half a hole": -0.8, "LAK, whole hole": -0.58}]}, {"quantity": "the change from the perfect film in the mean energy of the most changed O within 4 Å at charge 0, in eV", "methods_and_checks": ["Plane-wave PAW DFT in VASP 6.6.1, with the potentials In_d, Ga_d_GW, Zn, O and H, at 450 eV, in a periodic amorphous cell of about 72 metal atoms, made self-consistent at the one k-point (¼, ¼, ¼). Each run begins with a rough one in PBEsol, which in a charged cell gives a BRMIX warning, as it starts from neutral atoms. Every run is a single point at a structure that r²SCAN relaxed in our DFT code, in a cell that a learned potential had quenched. A defect's structure is a minimum from a search about one site. It needn't be the lowest there, nor its charge the stable one. The cell has one defect for about 100 O, and a uniform background cancels any charge. Its O are matched to the perfect film's by the least movement, which also names any vacant site, and a distance from the defect is from the nearest of that site and its H. The O K edge is the absorption of X-rays by one O's 1s electron, in the dipole approximation, as the mean of three polarisations. The cell is made self-consistent, without spin, with a whole 1s electron or half of one taken from that O and from the cell, in the meta-GGA r²SCAN or LAK. With that density held, the empty levels are found at four special k-points. A line's energy is its level, plus the cost in total energy of the whole hole in the same functional, plus one constant for each method, which puts crystalline ZnO's highest peak at 537.6 eV, the median of seven published spectra, which span 1.1 eV. Lines are Gaussians, 1 eV wide at half height, and there are no vibrations or excitations of a second electron. Everything is for 528 to 548 eV. The edge is where the cross-section first reaches 0.25 Mb, the mean energy is weighted by it, and a peak is a maximum that stands out by 3% of the highest. An initial-state shift is the depth of r²SCAN's 1s level with no hole, less the mean in the perfect cell. For that, the levels of the half of the atoms that lie furthest from the defect are aligned with the perfect cell's. The O is the hydroxyl's, or at a vacancy the one within 4 Å whose level the vacancy changes most, up or down. It's compared with the O at the same site of the perfect film. A film's spectrum would be the mean over all its O. In, Ga and Zn count as bonded to O within 2.65, 2.35 and 2.5 Å, and to H within 2.45, 2.2 and 2.25, and H to O within 1.3. At three sites in r²SCAN with a whole hole, a 3×3×3 mesh in place of the four k-points changed the cross-section by 1% on average, and moved the edge and peaks by at most 0.1 eV, though a faint peak can come or go. No larger cell was tried, and no second code has repeated a spectrum. Six measured peaks of crystalline β-Ga₂O₃, In₂O₃ and Mg(OH)₂ were compared with our nearest ones. On the scale that we had fixed beforehand, from the highest peaks of ZnO and MgO, r²SCAN's with a whole hole were 1.0 eV off on average, or 30% of the peaks' spacing, which misses our bar of 15%. That matched different peaks of MgO, so after seeing the spectra we set the scale here on ZnO alone. On it the miss is 0.5 eV (15%) with a whole hole in either functional, which is no fresh test. Half a hole does as well on the oxides, but gives no separate first peak in the hydroxide. The heights weren't checked, and we found no measured spectrum of a film like these or of a defect."], "members": [{"r²SCAN, half a hole": 0.1, "LAK, whole hole": 0.11}, {"member": "cell 1, site 116, O 132 (InGa2)", "r²SCAN, whole hole": -0.22}, {"member": "cell 1, site 145, O 130 (GaZn2)", "note": "Its form lies over another that a wider search found at its site.", "r²SCAN, whole hole": 0.4, "r²SCAN, half a hole": 0.46, "LAK, whole hole": 0.38}, {"member": "cell 1, site 87, O 117 (Ga2Zn)", "r²SCAN, whole hole": 0.04, "r²SCAN, half a hole": -0.01, "LAK, whole hole": 0.03}, {"r²SCAN, half a hole": 0.01}, {"member": "cell 2, site 142, O 98 (InGa2Zn)", "r²SCAN, whole hole": 0.04, "r²SCAN, half a hole": -0.05, "LAK, whole hole": 0.04}, {"member": "cell 2, site 167, O 86 (Ga2Zn)", "r²SCAN, whole hole": 0.15, "LAK, whole hole": 0.13}, {"member": "cell 2, site 85, O 122 (Ga2Zn2)", "r²SCAN, whole hole": -0.11, "r²SCAN, half a hole": -0.19, "LAK, whole hole": -0.13}, {"member": "cell 3, site 119, O 107 (InGa2)", "r²SCAN, whole hole": -0.08, "r²SCAN, half a hole": -0.19, "LAK, whole hole": -0.09}, {"r²SCAN, half a hole": -0.23, "LAK, whole hole": -0.17}, {"member": "cell 3, site 156, O 148 (InGa3)", "r²SCAN, whole hole": -0.31, "r²SCAN, half a hole": -0.49, "LAK, whole hole": -0.33}, {"member": "cell 3, site 72, O 131 (GaZn3)", "r²SCAN, whole hole": -0.17, "LAK, whole hole": -0.17}, {"member": "cell 4, site 126, O 76 (GaZn3)", "r²SCAN, whole hole": 0.15, "r²SCAN, half a hole": 0.09}, {"member": "cell 4, site 130, O 110 (InGa2)", "r²SCAN, whole hole": -0.38, "r²SCAN, half a hole": -0.5}, {"member": "cell 4, site 145, O 122 (InGa2Zn)", "r²SCAN, whole hole": -0.04, "r²SCAN, half a hole": -0.17, "LAK, whole hole": -0.04}, {"member": "cell 4, site 157, O 153 (Ga2Zn)", "r²SCAN, whole hole": 0.1, "r²SCAN, half a hole": -0.01, "LAK, whole hole": 0.11}, {"member": "cell 5, site 123, O 74 (Ga2Zn)", "r²SCAN, whole hole": 0.51, "r²SCAN, half a hole": 0.46, "LAK, whole hole": 0.48}, {"member": "cell 5, site 165, O 142 (Ga3)", "r²SCAN, whole hole": 0.03, "r²SCAN, half a hole": -0.08, "LAK, whole hole": 0.04}, {"member": "cell 5, site 78, O 145 (InGaZn)", "r²SCAN, whole hole": -0.09, "r²SCAN, half a hole": -0.1, "LAK, whole hole": -0.09}, {"r²SCAN, whole hole": -0.17, "LAK, whole hole": -0.2}, {"member": "cell 6, site 100, O 78 (Ga2Zn)", "r²SCAN, whole hole": 0.05, "r²SCAN, half a hole": -0.03, "LAK, whole hole": 0.05}, {"r²SCAN, whole hole": 0.1, "r²SCAN, half a hole": 0.0, "LAK, whole hole": 0.1}, {"member": "cell 6, site 134, O 75 (InGa2Zn)", "r²SCAN, whole hole": -0.02, "r²SCAN, half a hole": -0.09, "LAK, whole hole": -0.02}, {"member": "cell 6, site 142, O 121 (Ga2Zn)", "r²SCAN, whole hole": 0.1, "r²SCAN, half a hole": 0.01, "LAK, whole hole": 0.11}, {"member": "cell 7, site 104, O 161 (InGaZn)", "r²SCAN, whole hole": 0.03, "r²SCAN, half a hole": 0.01, "LAK, whole hole": 0.02}, {"member": "cell 7, site 116, O 101 (GaZn3)", "r²SCAN, whole hole": 0.09, "r²SCAN, half a hole": 0.07, "LAK, whole hole": 0.08}, {"member": "cell 7, site 155, O 94 (InGaZn2)", "r²SCAN, whole hole": -0.11, "r²SCAN, half a hole": -0.08, "LAK, whole hole": -0.1}, {"member": "cell 7, site 80, O 123 (GaZn2)", "r²SCAN, half a hole": 0.05, "LAK, whole hole": 0.11}, {"member": "cell 8, site 108, O 151 (Ga2Zn)", "note": "Its form leaves a lasting rearrangement of the film.", "r²SCAN, whole hole": 0.33, "r²SCAN, half a hole": 0.47, "LAK, whole hole": 0.33}, {"r²SCAN, whole hole": 0.0, "r²SCAN, half a hole": 0.05, "LAK, whole hole": -0.02}, {"member": "cell 8, site 146, O 136 (InGaZn)", "note": "Its form leaves a lasting rearrangement of the film.", "r²SCAN, whole hole": 0.36, "r²SCAN, half a hole": 0.31, "LAK, whole hole": 0.35}, {"member": "cell 8, site 94, O 83 (InGa3)", "r²SCAN, whole hole": -0.41, "r²SCAN, half a hole": -0.63, "LAK, whole hole": -0.42}]}, {"quantity": "the edge of the most changed O within 4 Å at charge +2, in eV", "methods_and_checks": ["Plane-wave PAW DFT in VASP 6.6.1, with the potentials In_d, Ga_d_GW, Zn, O and H, at 450 eV, in a periodic amorphous cell of about 72 metal atoms, made self-consistent at the one k-point (¼, ¼, ¼). Each run begins with a rough one in PBEsol, which in a charged cell gives a BRMIX warning, as it starts from neutral atoms. Every run is a single point at a structure that r²SCAN relaxed in our DFT code, in a cell that a learned potential had quenched. A defect's structure is a minimum from a search about one site. It needn't be the lowest there, nor its charge the stable one. The cell has one defect for about 100 O, and a uniform background cancels any charge. Its O are matched to the perfect film's by the least movement, which also names any vacant site, and a distance from the defect is from the nearest of that site and its H. The O K edge is the absorption of X-rays by one O's 1s electron, in the dipole approximation, as the mean of three polarisations. The cell is made self-consistent, without spin, with a whole 1s electron or half of one taken from that O and from the cell, in the meta-GGA r²SCAN or LAK. With that density held, the empty levels are found at four special k-points. A line's energy is its level, plus the cost in total energy of the whole hole in the same functional, plus one constant for each method, which puts crystalline ZnO's highest peak at 537.6 eV, the median of seven published spectra, which span 1.1 eV. Lines are Gaussians, 1 eV wide at half height, and there are no vibrations or excitations of a second electron. Everything is for 528 to 548 eV. The edge is where the cross-section first reaches 0.25 Mb, the mean energy is weighted by it, and a peak is a maximum that stands out by 3% of the highest. An initial-state shift is the depth of r²SCAN's 1s level with no hole, less the mean in the perfect cell. For that, the levels of the half of the atoms that lie furthest from the defect are aligned with the perfect cell's. The O is the hydroxyl's, or at a vacancy the one within 4 Å whose level the vacancy changes most, up or down. It's compared with the O at the same site of the perfect film. A film's spectrum would be the mean over all its O. The initial-state shifts aren't corrected for the charged defect's periodic images or background. In, Ga and Zn count as bonded to O within 2.65, 2.35 and 2.5 Å, and to H within 2.45, 2.2 and 2.25, and H to O within 1.3. At three sites in r²SCAN with a whole hole, a 3×3×3 mesh in place of the four k-points changed the cross-section by 1% on average, and moved the edge and peaks by at most 0.1 eV, though a faint peak can come or go. No larger cell was tried, and no second code has repeated a spectrum. Six measured peaks of crystalline β-Ga₂O₃, In₂O₃ and Mg(OH)₂ were compared with our nearest ones. On the scale that we had fixed beforehand, from the highest peaks of ZnO and MgO, r²SCAN's with a whole hole were 1.0 eV off on average, or 30% of the peaks' spacing, which misses our bar of 15%. That matched different peaks of MgO, so after seeing the spectra we set the scale here on ZnO alone. On it the miss is 0.5 eV (15%) with a whole hole in either functional, which is no fresh test. Half a hole does as well on the oxides, but gives no separate first peak in the hydroxide. The heights weren't checked, and we found no measured spectrum of a film like these or of a defect."], "members": [{"member": "cell 1, site 116, O 163 (InGa2)", "r²SCAN, whole hole": 532.02, "r²SCAN, half a hole": 531.86, "LAK, whole hole": 531.97}, {"member": "cell 1, site 145, O 90 (InGa2Zn)", "r²SCAN, whole hole": 531.94, "r²SCAN, half a hole": 531.77, "LAK, whole hole": 531.88}, {"member": "cell 1, site 87, O 166 (Ga2Zn)", "r²SCAN, whole hole": 531.83, "r²SCAN, half a hole": 531.62, "LAK, whole hole": 531.71}, {"note": "Its form leaves a lasting rearrangement of the film.", "r²SCAN, whole hole": 531.98, "r²SCAN, half a hole": 531.98, "LAK, whole hole": 531.92}, {"member": "cell 2, site 142, O 136 (InGa2)", "note": "Its form leaves a lasting rearrangement of the film.", "r²SCAN, whole hole": 532.25, "r²SCAN, half a hole": 532.07, "LAK, whole hole": 532.22}, {"member": "cell 2, site 167, O 158 (Ga2Zn)", "note": "Its form leaves a lasting rearrangement of the film.", "r²SCAN, whole hole": 532.41, "r²SCAN, half a hole": 532.45, "LAK, whole hole": 532.28}, {"member": "cell 2, site 85, O 133 (In2Ga)", "note": "Its form lies over another that a wider search found at its site.", "r²SCAN, whole hole": 531.47, "r²SCAN, half a hole": 531.4, "LAK, whole hole": 531.44}, {"member": "cell 3, site 119, O 137 (Ga3)", "r²SCAN, whole hole": 532.53, "r²SCAN, half a hole": 532.57, "LAK, whole hole": 532.42}, {"member": "cell 3, site 142, O 82 (InGa2Zn)", "note": "Its form leaves a lasting rearrangement of the film.", "r²SCAN, whole hole": 532.82, "r²SCAN, half a hole": 532.78, "LAK, whole hole": 532.74}, {"member": "cell 3, site 156, O 132 (GaZn2)", "r²SCAN, whole hole": 532.21, "r²SCAN, half a hole": 532.14, "LAK, whole hole": 532.08}, {"member": "cell 3, site 72, O 98 (InGa2Zn)", "note": "Its form leaves a lasting rearrangement of the film.", "r²SCAN, whole hole": 532.66, "r²SCAN, half a hole": 532.56, "LAK, whole hole": 532.58}, {"member": "cell 4, site 126, O 133 (InGaZn2)", "r²SCAN, whole hole": 532.29, "r²SCAN, half a hole": 532.15, "LAK, whole hole": 532.26}, {"member": "cell 4, site 130, O 74 (Ga2Zn)", "note": "Its form leaves a lasting rearrangement of the film.", "r²SCAN, whole hole": 532.26, "r²SCAN, half a hole": 532.55, "LAK, whole hole": 532.15}, {"member": "cell 4, site 145, O 108 (Ga3)", "note": "Its form leaves a lasting rearrangement of the film.", "r²SCAN, whole hole": 532.9, "r²SCAN, half a hole": 532.9}, {"member": "cell 4, site 157, O 164 (Ga3)", "r²SCAN, whole hole": 531.79, "r²SCAN, half a hole": 531.83, "LAK, whole hole": 531.64}, {"member": "cell 5, site 123, O 74 (InGa2)", "r²SCAN, whole hole": 531.73, "r²SCAN, half a hole": 531.52, "LAK, whole hole": 531.61}, {"member": "cell 5, site 165, O 117 (InGaZn2)", "r²SCAN, whole hole": 532.5, "r²SCAN, half a hole": 532.43, "LAK, whole hole": 532.29}, {"member": "cell 5, site 78, O 166 (Zn4)", "r²SCAN, whole hole": 532.04, "r²SCAN, half a hole": 531.94, "LAK, whole hole": 531.87}, {"note": "Its form leaves a lasting rearrangement of the film. Its form lies over another that a wider search found at its site."}, {"member": "cell 6, site 100, O 75 (InGaZn)", "r²SCAN, whole hole": 531.51, "r²SCAN, half a hole": 531.4, "LAK, whole hole": 531.5}, {"member": "cell 6, site 122, O 102 (InGa2Zn)", "r²SCAN, whole hole": 532.34, "r²SCAN, half a hole": 532.19, "LAK, whole hole": 532.28}, {"member": "cell 6, site 134, O 75 (InGaZn)", "r²SCAN, whole hole": 531.51, "LAK, whole hole": 531.45}, {"member": "cell 6, site 142, O 152 (InGa2)", "note": "Its form lies over another that a wider search found at its site.", "r²SCAN, whole hole": 532.22, "r²SCAN, half a hole": 532.2, "LAK, whole hole": 532.13}, {"member": "cell 7, site 104, O 124 (InGaZn)", "note": "Its form leaves a lasting rearrangement of the film.", "r²SCAN, whole hole": 531.86, "r²SCAN, half a hole": 531.81, "LAK, whole hole": 531.77}, {"member": "cell 7, site 116, O 153 (InZn2)", "r²SCAN, whole hole": 531.2, "r²SCAN, half a hole": 531.11, "LAK, whole hole": 531.05}, {"member": "cell 7, site 155, O 94 (InGaZn2)", "note": "Its form lies over another that a wider search found at its site.", "r²SCAN, whole hole": 532.14, "r²SCAN, half a hole": 532.05, "LAK, whole hole": 532.01}, {"member": "cell 7, site 80, O 104 (InGa2)", "r²SCAN, whole hole": 532.08, "r²SCAN, half a hole": 531.74, "LAK, whole hole": 531.99}, {"member": "cell 8, site 108, O 83 (InGa3)", "note": "Its form lies over another that a wider search found at its site.", "r²SCAN, whole hole": 533.18, "r²SCAN, half a hole": 533.27, "LAK, whole hole": 533.11}, {"member": "cell 8, site 108, from a later search, O 83 (InGa3)", "note": "Its form leaves a lasting rearrangement of the film.", "r²SCAN, whole hole": 533.14, "r²SCAN, half a hole": 533.15, "LAK, whole hole": 533.06}, {"member": "cell 8, site 142, O 103 (InGa2Zn)", "note": "Its form leaves a lasting rearrangement of the film.", "r²SCAN, whole hole": 532.53, "r²SCAN, half a hole": 532.48, "LAK, whole hole": 532.44}, {"member": "cell 8, site 146, O 110 (In2GaZn)", "r²SCAN, whole hole": 531.7, "LAK, whole hole": 531.65}, {"member": "cell 8, site 94, O 164 (InGa2Zn)", "r²SCAN, whole hole": 531.89, "r²SCAN, half a hole": 531.86, "LAK, whole hole": 531.83}]}, {"quantity": "the mean energy of the most changed O within 4 Å at charge +2, in eV", "methods_and_checks": ["Plane-wave PAW DFT in VASP 6.6.1, with the potentials In_d, Ga_d_GW, Zn, O and H, at 450 eV, in a periodic amorphous cell of about 72 metal atoms, made self-consistent at the one k-point (¼, ¼, ¼). Each run begins with a rough one in PBEsol, which in a charged cell gives a BRMIX warning, as it starts from neutral atoms. Every run is a single point at a structure that r²SCAN relaxed in our DFT code, in a cell that a learned potential had quenched. A defect's structure is a minimum from a search about one site. It needn't be the lowest there, nor its charge the stable one. The cell has one defect for about 100 O, and a uniform background cancels any charge. Its O are matched to the perfect film's by the least movement, which also names any vacant site, and a distance from the defect is from the nearest of that site and its H. The O K edge is the absorption of X-rays by one O's 1s electron, in the dipole approximation, as the mean of three polarisations. The cell is made self-consistent, without spin, with a whole 1s electron or half of one taken from that O and from the cell, in the meta-GGA r²SCAN or LAK. With that density held, the empty levels are found at four special k-points. A line's energy is its level, plus the cost in total energy of the whole hole in the same functional, plus one constant for each method, which puts crystalline ZnO's highest peak at 537.6 eV, the median of seven published spectra, which span 1.1 eV. Lines are Gaussians, 1 eV wide at half height, and there are no vibrations or excitations of a second electron. Everything is for 528 to 548 eV. The edge is where the cross-section first reaches 0.25 Mb, the mean energy is weighted by it, and a peak is a maximum that stands out by 3% of the highest. An initial-state shift is the depth of r²SCAN's 1s level with no hole, less the mean in the perfect cell. For that, the levels of the half of the atoms that lie furthest from the defect are aligned with the perfect cell's. The O is the hydroxyl's, or at a vacancy the one within 4 Å whose level the vacancy changes most, up or down. It's compared with the O at the same site of the perfect film. A film's spectrum would be the mean over all its O. The initial-state shifts aren't corrected for the charged defect's periodic images or background. In, Ga and Zn count as bonded to O within 2.65, 2.35 and 2.5 Å, and to H within 2.45, 2.2 and 2.25, and H to O within 1.3. At three sites in r²SCAN with a whole hole, a 3×3×3 mesh in place of the four k-points changed the cross-section by 1% on average, and moved the edge and peaks by at most 0.1 eV, though a faint peak can come or go. No larger cell was tried, and no second code has repeated a spectrum. Six measured peaks of crystalline β-Ga₂O₃, In₂O₃ and Mg(OH)₂ were compared with our nearest ones. On the scale that we had fixed beforehand, from the highest peaks of ZnO and MgO, r²SCAN's with a whole hole were 1.0 eV off on average, or 30% of the peaks' spacing, which misses our bar of 15%. That matched different peaks of MgO, so after seeing the spectra we set the scale here on ZnO alone. On it the miss is 0.5 eV (15%) with a whole hole in either functional, which is no fresh test. Half a hole does as well on the oxides, but gives no separate first peak in the hydroxide. The heights weren't checked, and we found no measured spectrum of a film like these or of a defect."], "members": [{"member": "cell 1, site 116, O 163 (InGa2)", "r²SCAN, whole hole": 538.35, "LAK, whole hole": 538.31}, {"member": "cell 1, site 145, O 90 (InGa2Zn)", "r²SCAN, whole hole": 538.75, "r²SCAN, half a hole": 538.89, "LAK, whole hole": 538.71}, {"member": "cell 1, site 87, O 166 (Ga2Zn)", "r²SCAN, whole hole": 538.17, "r²SCAN, half a hole": 538.44, "LAK, whole hole": 538.13}, {"note": "Its form leaves a lasting rearrangement of the film.", "r²SCAN, half a hole": 538.96, "LAK, whole hole": 538.62}, {"member": "cell 2, site 142, O 136 (InGa2)", "note": "Its form leaves a lasting rearrangement of the film.", "r²SCAN, whole hole": 538.8, "r²SCAN, half a hole": 539.16, "LAK, whole hole": 538.79}, {"member": "cell 2, site 167, O 158 (Ga2Zn)", "note": "Its form leaves a lasting rearrangement of the film.", "r²SCAN, whole hole": 538.84, "r²SCAN, half a hole": 539.18, "LAK, whole hole": 538.8}, {"member": "cell 2, site 85, O 133 (In2Ga)", "note": "Its form lies over another that a wider search found at its site.", "r²SCAN, whole hole": 538.44, "r²SCAN, half a hole": 538.52, "LAK, whole hole": 538.37}, {"member": "cell 3, site 119, O 137 (Ga3)", "r²SCAN, whole hole": 538.69, "r²SCAN, half a hole": 539.09, "LAK, whole hole": 538.67}, {"member": "cell 3, site 142, O 82 (InGa2Zn)", "note": "Its form leaves a lasting rearrangement of the film.", "r²SCAN, whole hole": 538.57, "r²SCAN, half a hole": 538.91, "LAK, whole hole": 538.52}, {"member": "cell 3, site 156, O 132 (GaZn2)", "r²SCAN, whole hole": 538.54, "r²SCAN, half a hole": 538.88, "LAK, whole hole": 538.46}, {"member": "cell 3, site 72, O 98 (InGa2Zn)", "note": "Its form leaves a lasting rearrangement of the film.", "r²SCAN, whole hole": 538.64, "r²SCAN, half a hole": 539.03, "LAK, whole hole": 538.62}, {"member": "cell 4, site 126, O 133 (InGaZn2)", "r²SCAN, whole hole": 538.34, "r²SCAN, half a hole": 538.62, "LAK, whole hole": 538.27}, {"member": "cell 4, site 130, O 74 (Ga2Zn)", "note": "Its form leaves a lasting rearrangement of the film.", "r²SCAN, whole hole": 538.88, "r²SCAN, half a hole": 539.35, "LAK, whole hole": 538.84}, {"member": "cell 4, site 145, O 108 (Ga3)", "note": "Its form leaves a lasting rearrangement of the film.", "r²SCAN, whole hole": 538.36, "r²SCAN, half a hole": 538.82, "LAK, whole hole": 538.36}, {"member": "cell 4, site 157, O 164 (Ga3)", "r²SCAN, whole hole": 538.78, "r²SCAN, half a hole": 539.13, "LAK, whole hole": 538.7}, {"member": "cell 5, site 123, O 74 (InGa2)", "r²SCAN, whole hole": 538.59, "r²SCAN, half a hole": 538.77, "LAK, whole hole": 538.54}, {"member": "cell 5, site 165, O 117 (InGaZn2)", "r²SCAN, whole hole": 538.45, "r²SCAN, half a hole": 538.74, "LAK, whole hole": 538.35}, {"member": "cell 5, site 78, O 166 (Zn4)", "r²SCAN, whole hole": 538.61, "r²SCAN, half a hole": 538.88, "LAK, whole hole": 538.54}, {"note": "Its form leaves a lasting rearrangement of the film. Its form lies over another that a wider search found at its site."}, {"member": "cell 6, site 100, O 75 (InGaZn)", "r²SCAN, whole hole": 538.33, "r²SCAN, half a hole": 538.54, "LAK, whole hole": 538.28}, {"member": "cell 6, site 122, O 102 (InGa2Zn)", "r²SCAN, whole hole": 538.11, "r²SCAN, half a hole": 538.45, "LAK, whole hole": 538.08}, {"member": "cell 6, site 134, O 75 (InGaZn)", "r²SCAN, whole hole": 538.39, "r²SCAN, half a hole": 538.64, "LAK, whole hole": 538.34}, {"member": "cell 6, site 142, O 152 (InGa2)", "note": "Its form lies over another that a wider search found at its site.", "r²SCAN, whole hole": 538.64, "r²SCAN, half a hole": 538.97, "LAK, whole hole": 538.6}, {"member": "cell 7, site 104, O 124 (InGaZn)", "note": "Its form leaves a lasting rearrangement of the film.", "r²SCAN, whole hole": 538.44, "r²SCAN, half a hole": 538.69, "LAK, whole hole": 538.35}, {"member": "cell 7, site 116, O 153 (InZn2)", "r²SCAN, whole hole": 538.5, "r²SCAN, half a hole": 538.67, "LAK, whole hole": 538.42}, {"member": "cell 7, site 155, O 94 (InGaZn2)", "note": "Its form lies over another that a wider search found at its site.", "r²SCAN, half a hole": 538.91, "LAK, whole hole": 538.57}, {"member": "cell 7, site 80, O 104 (InGa2)", "r²SCAN, whole hole": 538.27, "r²SCAN, half a hole": 538.65, "LAK, whole hole": 538.21}, {"member": "cell 8, site 108, O 83 (InGa3)", "note": "Its form lies over another that a wider search found at its site.", "r²SCAN, half a hole": 539.46, "LAK, whole hole": 538.99}, {"member": "cell 8, site 108, from a later search, O 83 (InGa3)", "note": "Its form leaves a lasting rearrangement of the film.", "r²SCAN, whole hole": 539.07, "r²SCAN, half a hole": 539.51, "LAK, whole hole": 539.06}, {"member": "cell 8, site 142, O 103 (InGa2Zn)", "note": "Its form leaves a lasting rearrangement of the film.", "r²SCAN, whole hole": 538.34, "r²SCAN, half a hole": 538.75, "LAK, whole hole": 538.32}, {"member": "cell 8, site 146, O 110 (In2GaZn)", "r²SCAN, whole hole": 538.36, "r²SCAN, half a hole": 538.61, "LAK, whole hole": 538.33}, {"member": "cell 8, site 94, O 164 (InGa2Zn)", "r²SCAN, whole hole": 538.75, "r²SCAN, half a hole": 538.99, "LAK, whole hole": 538.75}]}, {"quantity": "the change from the perfect film in the edge of the most changed O within 4 Å at charge +2, in eV", "methods_and_checks": ["Plane-wave PAW DFT in VASP 6.6.1, with the potentials In_d, Ga_d_GW, Zn, O and H, at 450 eV, in a periodic amorphous cell of about 72 metal atoms, made self-consistent at the one k-point (¼, ¼, ¼). Each run begins with a rough one in PBEsol, which in a charged cell gives a BRMIX warning, as it starts from neutral atoms. Every run is a single point at a structure that r²SCAN relaxed in our DFT code, in a cell that a learned potential had quenched. A defect's structure is a minimum from a search about one site. It needn't be the lowest there, nor its charge the stable one. The cell has one defect for about 100 O, and a uniform background cancels any charge. Its O are matched to the perfect film's by the least movement, which also names any vacant site, and a distance from the defect is from the nearest of that site and its H. The O K edge is the absorption of X-rays by one O's 1s electron, in the dipole approximation, as the mean of three polarisations. The cell is made self-consistent, without spin, with a whole 1s electron or half of one taken from that O and from the cell, in the meta-GGA r²SCAN or LAK. With that density held, the empty levels are found at four special k-points. A line's energy is its level, plus the cost in total energy of the whole hole in the same functional, plus one constant for each method, which puts crystalline ZnO's highest peak at 537.6 eV, the median of seven published spectra, which span 1.1 eV. Lines are Gaussians, 1 eV wide at half height, and there are no vibrations or excitations of a second electron. Everything is for 528 to 548 eV. The edge is where the cross-section first reaches 0.25 Mb, the mean energy is weighted by it, and a peak is a maximum that stands out by 3% of the highest. An initial-state shift is the depth of r²SCAN's 1s level with no hole, less the mean in the perfect cell. For that, the levels of the half of the atoms that lie furthest from the defect are aligned with the perfect cell's. The O is the hydroxyl's, or at a vacancy the one within 4 Å whose level the vacancy changes most, up or down. It's compared with the O at the same site of the perfect film. A film's spectrum would be the mean over all its O. The initial-state shifts aren't corrected for the charged defect's periodic images or background. In, Ga and Zn count as bonded to O within 2.65, 2.35 and 2.5 Å, and to H within 2.45, 2.2 and 2.25, and H to O within 1.3. At three sites in r²SCAN with a whole hole, a 3×3×3 mesh in place of the four k-points changed the cross-section by 1% on average, and moved the edge and peaks by at most 0.1 eV, though a faint peak can come or go. No larger cell was tried, and no second code has repeated a spectrum. Six measured peaks of crystalline β-Ga₂O₃, In₂O₃ and Mg(OH)₂ were compared with our nearest ones. On the scale that we had fixed beforehand, from the highest peaks of ZnO and MgO, r²SCAN's with a whole hole were 1.0 eV off on average, or 30% of the peaks' spacing, which misses our bar of 15%. That matched different peaks of MgO, so after seeing the spectra we set the scale here on ZnO alone. On it the miss is 0.5 eV (15%) with a whole hole in either functional, which is no fresh test. Half a hole does as well on the oxides, but gives no separate first peak in the hydroxide. The heights weren't checked, and we found no measured spectrum of a film like these or of a defect."], "members": [{"member": "cell 1, site 116, O 163 (InGa2)", "r²SCAN, whole hole": -0.38, "r²SCAN, half a hole": -0.44, "LAK, whole hole": -0.37}, {"member": "cell 1, site 145, O 90 (InGa2Zn)", "r²SCAN, whole hole": 0.81, "r²SCAN, half a hole": 0.75, "LAK, whole hole": 0.75}, {"member": "cell 1, site 87, O 166 (Ga2Zn)", "r²SCAN, whole hole": -0.15, "r²SCAN, half a hole": -0.32, "LAK, whole hole": -0.17}, {"note": "Its form leaves a lasting rearrangement of the film.", "r²SCAN, whole hole": -0.64, "r²SCAN, half a hole": -0.63, "LAK, whole hole": -0.66}, {"member": "cell 2, site 142, O 136 (InGa2)", "note": "Its form leaves a lasting rearrangement of the film.", "r²SCAN, whole hole": 0.29, "r²SCAN, half a hole": 0.08, "LAK, whole hole": 0.28}, {"member": "cell 2, site 167, O 158 (Ga2Zn)", "note": "Its form leaves a lasting rearrangement of the film.", "r²SCAN, half a hole": 0.22, "LAK, whole hole": 0.35}, {"member": "cell 2, site 85, O 133 (In2Ga)", "note": "Its form lies over another that a wider search found at its site.", "r²SCAN, whole hole": -0.01, "r²SCAN, half a hole": 0.01, "LAK, whole hole": 0.02}, {"member": "cell 3, site 119, O 137 (Ga3)", "r²SCAN, whole hole": 0.72, "r²SCAN, half a hole": 0.74, "LAK, whole hole": 0.63}, {"member": "cell 3, site 142, O 82 (InGa2Zn)", "note": "Its form leaves a lasting rearrangement of the film.", "r²SCAN, whole hole": 0.73, "r²SCAN, half a hole": 0.74, "LAK, whole hole": 0.72}, {"member": "cell 3, site 156, O 132 (GaZn2)", "r²SCAN, whole hole": -0.03, "r²SCAN, half a hole": -0.06, "LAK, whole hole": -0.02}, {"member": "cell 3, site 72, O 98 (InGa2Zn)", "note": "Its form leaves a lasting rearrangement of the film.", "r²SCAN, whole hole": -0.33, "r²SCAN, half a hole": -0.46, "LAK, whole hole": -0.41}, {"member": "cell 4, site 126, O 133 (InGaZn2)", "r²SCAN, whole hole": 0.07, "r²SCAN, half a hole": -0.04, "LAK, whole hole": 0.03}, {"member": "cell 4, site 130, O 74 (Ga2Zn)", "note": "Its form leaves a lasting rearrangement of the film.", "r²SCAN, whole hole": -0.72, "r²SCAN, half a hole": -0.53, "LAK, whole hole": -0.77}, {"member": "cell 4, site 145, O 108 (Ga3)", "note": "Its form leaves a lasting rearrangement of the film.", "r²SCAN, whole hole": 0.09, "LAK, whole hole": 0.1}, {"member": "cell 4, site 157, O 164 (Ga3)", "r²SCAN, whole hole": -1.23, "r²SCAN, half a hole": -1.2, "LAK, whole hole": -1.3}, {"member": "cell 5, site 123, O 74 (InGa2)", "r²SCAN, whole hole": -0.47, "r²SCAN, half a hole": -0.63, "LAK, whole hole": -0.51}, {"member": "cell 5, site 165, O 117 (InGaZn2)", "r²SCAN, whole hole": -0.01, "r²SCAN, half a hole": -0.11}, {"member": "cell 5, site 78, O 166 (Zn4)", "r²SCAN, whole hole": -0.08, "r²SCAN, half a hole": -0.1, "LAK, whole hole": -0.11}, {"note": "Its form leaves a lasting rearrangement of the film. Its form lies over another that a wider search found at its site."}, {"member": "cell 6, site 100, O 75 (InGaZn)", "r²SCAN, whole hole": -1.05, "r²SCAN, half a hole": -0.99, "LAK, whole hole": -0.98}, {"member": "cell 6, site 122, O 102 (InGa2Zn)", "r²SCAN, whole hole": 0.19, "r²SCAN, half a hole": 0.03, "LAK, whole hole": 0.16}, {"member": "cell 6, site 134, O 75 (InGaZn)", "r²SCAN, whole hole": -1.05, "r²SCAN, half a hole": -0.94, "LAK, whole hole": -1.03}, {"member": "cell 6, site 142, O 152 (InGa2)", "note": "Its form lies over another that a wider search found at its site.", "r²SCAN, whole hole": -0.57, "r²SCAN, half a hole": -0.58, "LAK, whole hole": -0.63}, {"member": "cell 7, site 104, O 124 (InGaZn)", "note": "Its form leaves a lasting rearrangement of the film.", "r²SCAN, whole hole": -0.09, "r²SCAN, half a hole": -0.16, "LAK, whole hole": -0.1}, {"member": "cell 7, site 116, O 153 (InZn2)", "r²SCAN, whole hole": -0.11, "r²SCAN, half a hole": -0.11, "LAK, whole hole": -0.19}, {"member": "cell 7, site 155, O 94 (InGaZn2)", "note": "Its form lies over another that a wider search found at its site.", "r²SCAN, whole hole": 0.04, "r²SCAN, half a hole": 0.08, "LAK, whole hole": 0.03}, {"member": "cell 7, site 80, O 104 (InGa2)", "r²SCAN, half a hole": -0.75, "LAK, whole hole": -0.29}, {"member": "cell 8, site 108, O 83 (InGa3)", "note": "Its form lies over another that a wider search found at its site.", "r²SCAN, whole hole": 0.43, "r²SCAN, half a hole": 0.53, "LAK, whole hole": 0.41}, {"member": "cell 8, site 108, from a later search, O 83 (InGa3)", "note": "Its form leaves a lasting rearrangement of the film.", "r²SCAN, half a hole": 0.41, "LAK, whole hole": 0.37}, {"member": "cell 8, site 142, O 103 (InGa2Zn)", "note": "Its form leaves a lasting rearrangement of the film.", "r²SCAN, whole hole": -0.08, "r²SCAN, half a hole": -0.16, "LAK, whole hole": -0.11}, {"member": "cell 8, site 146, O 110 (In2GaZn)", "r²SCAN, whole hole": -0.61, "r²SCAN, half a hole": -0.86, "LAK, whole hole": -0.67}, {"member": "cell 8, site 94, O 164 (InGa2Zn)", "r²SCAN, whole hole": 0.1, "r²SCAN, half a hole": 0.13, "LAK, whole hole": 0.1}]}, {"quantity": "the change from the perfect film in the mean energy of the most changed O within 4 Å at charge +2, in eV", "methods_and_checks": ["Plane-wave PAW DFT in VASP 6.6.1, with the potentials In_d, Ga_d_GW, Zn, O and H, at 450 eV, in a periodic amorphous cell of about 72 metal atoms, made self-consistent at the one k-point (¼, ¼, ¼). Each run begins with a rough one in PBEsol, which in a charged cell gives a BRMIX warning, as it starts from neutral atoms. Every run is a single point at a structure that r²SCAN relaxed in our DFT code, in a cell that a learned potential had quenched. A defect's structure is a minimum from a search about one site. It needn't be the lowest there, nor its charge the stable one. The cell has one defect for about 100 O, and a uniform background cancels any charge. Its O are matched to the perfect film's by the least movement, which also names any vacant site, and a distance from the defect is from the nearest of that site and its H. The O K edge is the absorption of X-rays by one O's 1s electron, in the dipole approximation, as the mean of three polarisations. The cell is made self-consistent, without spin, with a whole 1s electron or half of one taken from that O and from the cell, in the meta-GGA r²SCAN or LAK. With that density held, the empty levels are found at four special k-points. A line's energy is its level, plus the cost in total energy of the whole hole in the same functional, plus one constant for each method, which puts crystalline ZnO's highest peak at 537.6 eV, the median of seven published spectra, which span 1.1 eV. Lines are Gaussians, 1 eV wide at half height, and there are no vibrations or excitations of a second electron. Everything is for 528 to 548 eV. The edge is where the cross-section first reaches 0.25 Mb, the mean energy is weighted by it, and a peak is a maximum that stands out by 3% of the highest. An initial-state shift is the depth of r²SCAN's 1s level with no hole, less the mean in the perfect cell. For that, the levels of the half of the atoms that lie furthest from the defect are aligned with the perfect cell's. The O is the hydroxyl's, or at a vacancy the one within 4 Å whose level the vacancy changes most, up or down. It's compared with the O at the same site of the perfect film. A film's spectrum would be the mean over all its O. The initial-state shifts aren't corrected for the charged defect's periodic images or background. In, Ga and Zn count as bonded to O within 2.65, 2.35 and 2.5 Å, and to H within 2.45, 2.2 and 2.25, and H to O within 1.3. At three sites in r²SCAN with a whole hole, a 3×3×3 mesh in place of the four k-points changed the cross-section by 1% on average, and moved the edge and peaks by at most 0.1 eV, though a faint peak can come or go. No larger cell was tried, and no second code has repeated a spectrum. Six measured peaks of crystalline β-Ga₂O₃, In₂O₃ and Mg(OH)₂ were compared with our nearest ones. On the scale that we had fixed beforehand, from the highest peaks of ZnO and MgO, r²SCAN's with a whole hole were 1.0 eV off on average, or 30% of the peaks' spacing, which misses our bar of 15%. That matched different peaks of MgO, so after seeing the spectra we set the scale here on ZnO alone. On it the miss is 0.5 eV (15%) with a whole hole in either functional, which is no fresh test. Half a hole does as well on the oxides, but gives no separate first peak in the hydroxide. The heights weren't checked, and we found no measured spectrum of a film like these or of a defect."], "members": [{"member": "cell 1, site 116, O 163 (InGa2)", "r²SCAN, whole hole": 0.1, "r²SCAN, half a hole": -0.06, "LAK, whole hole": 0.07}, {"member": "cell 1, site 145, O 90 (InGa2Zn)", "r²SCAN, whole hole": -0.02, "r²SCAN, half a hole": -0.15, "LAK, whole hole": -0.04}, {"member": "cell 1, site 87, O 166 (Ga2Zn)", "r²SCAN, whole hole": -0.66, "r²SCAN, half a hole": -0.78, "LAK, whole hole": -0.67}, {"note": "Its form leaves a lasting rearrangement of the film.", "r²SCAN, half a hole": 0.23, "LAK, whole hole": 0.29}, {"member": "cell 2, site 142, O 136 (InGa2)", "note": "Its form leaves a lasting rearrangement of the film.", "r²SCAN, whole hole": 0.1, "LAK, whole hole": 0.11}, {"member": "cell 2, site 167, O 158 (Ga2Zn)", "note": "Its form leaves a lasting rearrangement of the film.", "r²SCAN, whole hole": -0.02, "r²SCAN, half a hole": -0.05, "LAK, whole hole": -0.03}, {"member": "cell 2, site 85, O 133 (In2Ga)", "note": "Its form lies over another that a wider search found at its site.", "r²SCAN, whole hole": -0.2, "r²SCAN, half a hole": -0.23}, {"member": "cell 3, site 119, O 137 (Ga3)", "r²SCAN, whole hole": 0.44, "r²SCAN, half a hole": 0.47, "LAK, whole hole": 0.43}, {"member": "cell 3, site 142, O 82 (InGa2Zn)", "note": "Its form leaves a lasting rearrangement of the film.", "r²SCAN, whole hole": -0.05, "r²SCAN, half a hole": -0.01, "LAK, whole hole": -0.07}, {"member": "cell 3, site 156, O 132 (GaZn2)", "r²SCAN, whole hole": -0.19, "r²SCAN, half a hole": -0.15}, {"member": "cell 3, site 72, O 98 (InGa2Zn)", "note": "Its form leaves a lasting rearrangement of the film.", "r²SCAN, whole hole": -0.35, "r²SCAN, half a hole": -0.42, "LAK, whole hole": -0.37}, {"member": "cell 4, site 126, O 133 (InGaZn2)", "r²SCAN, whole hole": -0.09, "r²SCAN, half a hole": -0.13}, {"member": "cell 4, site 130, O 74 (Ga2Zn)", "note": "Its form leaves a lasting rearrangement of the film.", "r²SCAN, whole hole": 0.15}, {"member": "cell 4, site 145, O 108 (Ga3)", "note": "Its form leaves a lasting rearrangement of the film.", "r²SCAN, whole hole": -0.49, "r²SCAN, half a hole": -0.49, "LAK, whole hole": -0.5}, {"member": "cell 4, site 157, O 164 (Ga3)", "r²SCAN, whole hole": 0.01, "r²SCAN, half a hole": -0.17, "LAK, whole hole": -0.03}, {"member": "cell 5, site 123, O 74 (InGa2)", "r²SCAN, whole hole": -0.11, "LAK, whole hole": -0.13}, {"member": "cell 5, site 165, O 117 (InGaZn2)", "r²SCAN, whole hole": 0.13, "r²SCAN, half a hole": 0.09, "LAK, whole hole": 0.09}, {"member": "cell 5, site 78, O 166 (Zn4)", "r²SCAN, whole hole": -0.42, "r²SCAN, half a hole": -0.48, "LAK, whole hole": -0.43}, {"note": "Its form leaves a lasting rearrangement of the film. Its form lies over another that a wider search found at its site."}, {"member": "cell 6, site 100, O 75 (InGaZn)", "r²SCAN, whole hole": -0.01, "r²SCAN, half a hole": -0.16, "LAK, whole hole": -0.04}, {"member": "cell 6, site 122, O 102 (InGa2Zn)", "r²SCAN, whole hole": -0.11, "r²SCAN, half a hole": -0.09}, {"member": "cell 6, site 134, O 75 (InGaZn)", "r²SCAN, whole hole": 0.05, "r²SCAN, half a hole": -0.06, "LAK, whole hole": 0.03}, {"member": "cell 6, site 142, O 152 (InGa2)", "note": "Its form lies over another that a wider search found at its site.", "r²SCAN, whole hole": 0.04, "r²SCAN, half a hole": -0.04, "LAK, whole hole": 0.03}, {"member": "cell 7, site 104, O 124 (InGaZn)", "note": "Its form leaves a lasting rearrangement of the film.", "r²SCAN, whole hole": -0.13, "r²SCAN, half a hole": -0.2, "LAK, whole hole": -0.16}, {"member": "cell 7, site 116, O 153 (InZn2)", "r²SCAN, whole hole": 0.36, "LAK, whole hole": 0.34}, {"member": "cell 7, site 155, O 94 (InGaZn2)", "note": "Its form lies over another that a wider search found at its site.", "r²SCAN, half a hole": -0.26}, {"member": "cell 7, site 80, O 104 (InGa2)", "r²SCAN, whole hole": -0.2, "LAK, whole hole": -0.19}, {"member": "cell 8, site 108, O 83 (InGa3)", "note": "Its form lies over another that a wider search found at its site.", "r²SCAN, whole hole": -0.51, "r²SCAN, half a hole": -0.44, "LAK, whole hole": -0.53}, {"member": "cell 8, site 108, from a later search, O 83 (InGa3)", "note": "Its form leaves a lasting rearrangement of the film.", "r²SCAN, whole hole": -0.46, "LAK, whole hole": -0.46}, {"member": "cell 8, site 142, O 103 (InGa2Zn)", "note": "Its form leaves a lasting rearrangement of the film.", "r²SCAN, half a hole": -0.52, "LAK, whole hole": -0.46}, {"member": "cell 8, site 146, O 110 (In2GaZn)", "r²SCAN, half a hole": -0.23, "LAK, whole hole": -0.15}, {"member": "cell 8, site 94, O 164 (InGa2Zn)", "r²SCAN, whole hole": -0.25, "LAK, whole hole": -0.26}]}]}